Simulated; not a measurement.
{"formula": "TlPuTe2", "space_group": "R-3m", "property": "magnetic ground state among collinear orders", "method": {"name": "r²SCAN+rVV10", "program": "dft", "known_error": "On compounds of Ce, Yb and the actinides in our tests, it told rightly whether a magnet has a net moment or is an antiferromagnet in 29 of 41, and gave moments to 30 of 43 that have no magnetic order."}, "notes": ["The moments are spins alone, and a site's is that within a sphere whose radius is about 0.4 of its atom's shortest bond.", "The values with spin–orbit coupling rest on a further run, with no atom moved and the spins started along c. All the others leave it out. A small change in an actinide's spin doesn't show that the coupling matters little.", "A partly filled 5f shell has several states in r²SCAN, and a calculation can end in one that is up to 0.1 eV per atom above the lowest, with another gap and another ranking of the magnetic orders.", "The moments on plutonium are the spins alone, without the orbital moment, which opposes the spin and is usually as large or larger. The real moments on plutonium, and their order, may be quite different, or they may vanish. With five 5f electrons plutonium's real moment is about 1 μB at most, and with six it is zero, so a larger spin here doesn't mean a larger real moment."], "caution": "Some of these results are doubtful; see the notes after them.", "values": {"magnetic_order": "ferromagnetic", "kind_of_order_is_decided_in_this_method": false, "net_moment_μB_per_formula_unit": 5.0, "magnetisation_T": 0.41, "site_moments_μB": {"Pu": 4.97, "Te": -0.08}, "with_spin_orbit": {"sizes_of_spin_moments_μB": {"Pu": 4.79}, "net_spin_moment_μB_per_formula_unit": 4.86}, "without_it_on_the_same_k_points": {"sizes_of_spin_moments_μB": {"Pu": 4.97}, "net_spin_moment_μB_per_formula_unit": 5.0}, "list_of_orders_from_another_structure_or_filling": [{"order": "parallel spins", "energy_meV_per_magnetic_atom": 0}, {"order": "spins opposed in all of the Pu–Pu pairs at 4.51 Å and none at 8.40 Å", "energy_meV_per_magnetic_atom": 0.8}, {"order": "spins opposed in all of the Pu–Pu pairs at 4.51 Å and all at 8.40 Å", "energy_meV_per_magnetic_atom": 3.1}, {"order": "spins opposed in half of the Pu–Pu pairs at 4.51 Å and half at 8.40 Å", "energy_meV_per_magnetic_atom": 3.5}]}, "structure": {"cell": {"a": 4.534, "c": 23.976}, "sites": [["Tl", "3a", 0, 0, 0], ["Pu", "3b", 0, 0, 0.5], ["Te", "6c", 0, 0, 0.2395]], "relaxed_in": "r²SCAN+rVV10", "starting_structure": "a calculated one, made by putting other elements into a structure from the Materials Project or the Crystallography Open Database and relaxing it with the learned potential PET-OMat"}, "ground_state": {"method": "r²SCAN+rVV10", "program": "dft", "energy_above_hull_meV_per_atom": 0}, "notes_on_the_results": {"notes": ["Opposed spins lay about as low or lower in the rougher runs, and that order may not have been relaxed in the structure by which parallel spins then gained, so the kind of order isn't decided.", "By their coarse meshes of k-points, the list's energies can be several meV off.", "The runs in the list of orders had another structure, spin state or filling of the orbitals than the ground state, so their energies don't measure the coupling of its spins.", "This is the lowest state found from 13 collinear starts. The list's distances and energies, per Pu, are from rougher runs with fewer k-points, on one structure close to the final one. With the two compared states relaxed and with the full k-points, the best other state (spins opposed in half of the pairs at 4.51 Å and half at 8.40 Å) lies 2.4 meV per Pu higher. The gap depends on the magnetic order: on the k-points of the final runs in r²SCAN+rVV10, an order with opposed spins at +2.4 meV per Pu has a gap about 0.4 eV wider than the given order's. The list leaves out further states, from +35 up.", "Parallel spins gain 74 meV per Pu on leaving the crystal's symmetry, under which the electrons share a degenerate level's orbitals equally. That comes from filling some of those orbitals rather than others, together with the distortion, and mostly from the filling if the atoms hardly move.", "Spin–orbit coupling, which the search of orders leaves out, splits an f shell's levels by itself, so the real crystal may gain nothing by distorting.", "A distortion to a lower symmetry strains the crystal by up to 1.1%, which is averaged out in the structure that is given.", "In r²SCAN+rVV10, a gap as narrow as this crystal's is often half the real one, or less."]}}